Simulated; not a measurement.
{"formula": "La6SiP2S3", "space_group": "C2/m", "property": "orbital make-up of the electronic states", "method": {"name": "r²SCAN+rVV10, with Löwdin's projections of the states", "program": "our DFT code", "known_error": "In our tests on 61 crystals, our DFT code and VASP agreed within 0.05 eV on a centre and 1 point on a share nine times in ten, but another choice of orbitals often changes a share by 10 to 60% of itself, and typically moves a centre by 0.1 eV, or by 0.3 for an early metal's d and 0.7 for a metal's p."}, "notes": ["Our DFT code projects the states on free atoms' orbitals, made orthogonal by Löwdin's method, and our own script averages over energy, so counts and shares are approximate.", "A shell's centre is the mean energy of the middle 80% of its filled states, over all its element's atoms, and its marks are the means around their 10% and 90% points. Its count includes its share of the bonds, so a formally empty shell has one too.", "Energies are from the Fermi level, and states are counted down to −12 eV, or −17 for La 5d, Si 3p, P 3p and S 3p. A shell may have gaps between its marks, so its centre is a mean and needn't be a level. Weight in a distant band can pull a mark far out, and the centre too.", "Densities of states are of both spins, and are converged to about 5%, except beside narrow peaks and in dips. Those at the Fermi level are averaged over about 0.1 eV, so beside a steep edge they take in its tail.", "The rest of the states lies in shells that aren't named, such as most elements' outer s, or in no orbital, as between the atoms. Most metals' empty p shells aren't projected on, so their neighbours' counts and shares take in part of that weight.", "The d shell of La is wide enough to take in part of the neighbours' states, so its weight in the filled states and at the Fermi level can be too high.", "The f shell of La is empty in the free atom, so its count is mixed in from other states, and its weight in the filled states and at the Fermi level depends much on the projection."], "structure": {"cell": {"a": 18.482, "b": 4.246, "c": 8.481, "beta": 103.13}, "sites": [["La", "4i", 0.166, 0, 0.0863], ["La", "4i", 0.1679, 0, 0.5798], ["La", "4i", 0.499, 0, 0.7502], ["Si", "2a", 0, 0, 0], ["P", "4i", 0.3321, 0, 0.6647], ["S", "2c", 0, 0, 0.5], ["S", "4i", 0.3329, 0, 0.1681]], "relaxed_in": "r²SCAN+rVV10", "starting_structure": "a calculated one from the Alexandria database"}, "values": {"filled_shells": {"La 5d": {"electrons_per_atom": 2.0, "centre_eV": null, "lower_mark_eV": null, "upper_mark_eV": -0.6}, "La 4f": {"electrons_per_atom": 0.2, "centre_eV": -2.26, "lower_mark_eV": -4.7, "upper_mark_eV": -0.3}, "Si 3p": {"electrons_per_atom": 3.0, "centre_eV": -1.21, "lower_mark_eV": -1.9, "upper_mark_eV": -0.8}, "P 3p": {"electrons_per_atom": 3.8, "centre_eV": -2.47, "lower_mark_eV": -3.1, "upper_mark_eV": -2.1}, "S 3p": {"electrons_per_atom": 4.6, "centre_eV": -4.23, "lower_mark_eV": -4.7, "upper_mark_eV": -3.4}}, "states_at_the_fermi_level_per_eV_per_atom": 0.32, "mean_states_per_eV_per_atom_in_ranges_from_the_fermi_level": {"−1.5 to 0 eV": 0.43, "−0.3 to 0 eV": 0.28, "0 to 0.3 eV": 0.36, "0 to 1.5 eV": 0.61}, "shares_at_the_fermi_level_percent": {"La 5d": 73, "La 4f": 11, "Si 3p": 5, "S 3p": 4, "P 3p": 3, "the rest": 4}, "states_at_the_fermi_level_per_eV_per_atom_of_its_element": {"La 5d": 0.46, "La 4f": 0.07, "Si 3p": 0.18, "P 3p": 0.063, "S 3p": 0.05}}, "ground_state": {"method": "r²SCAN+rVV10", "program": "our DFT code", "energy_above_hull_meV_per_atom": 15, "magnetic_order": "none"}, "notes_on_the_results": {"notes": ["Part of La 5d lies far down, among the s bands, which pull its lower mark down to −8.3 eV, and can pull its centre too, which comes out at −2.91 eV, so neither is given as a value.", "Within 1.5 eV of the Fermi level the density of states, per eV and atom and averaged over about 0.1 eV, is highest (1.13) at −1.20 eV. It stays above half of that from −1.43 to −1.02 eV. Within 1.5 eV of the Fermi level it is lowest (0.15) at −0.65 eV."]}, "run_times": {"this_property": ["Our DFT code, r²SCAN+rVV10 single point with density of states (12 atoms, 405 k-points, 2,048-point k-mesh for the density of states): 98 s on 16 vCPUs (AMD EPYC)."]}}